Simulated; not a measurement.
{"formula": "ZrGeO4", "space_group": "I4_1/amd", "property": "lattice thermal conductivity", "of": {"temperature_K": 600}, "method": {"name": "the phonons' Boltzmann equation with three-phonon, four-phonon and isotope scattering, and wave-like tunnelling between branches, on forces from r²SCAN", "program": "The DFT code, phono3py 4.13 and FourPhonon 1.3, with our own scripts for the force constants", "known_error": "In our test of r²SCAN near 300 K on 44 crystals that are bonded in three dimensions, it lay typically 13% above single crystals' measured values and 50% above polycrystals', and one in ten was off by a factor of 2."}, "notes": ["The crystal is taken as perfectly ordered, and any mixing of its elements on one kind of site, as in a solid solution, would usually lower the conductivity, and greatly if their masses differ widely.", "The conductivity is a mean over directions, for the perfect lattice as it is at 0 K, whether or not that survives to this temperature.", "The force constants were fitted to the forces in 76 randomly displaced supercells, with Born charges found by perturbation theory with r²SCAN.", "The strongest bonds set the cubic forces' share, which says little of a loosely held atom.", "The carriers' medians are weighted by the heat that each mode carries, and that of the free path needn't be the product of the other two. These medians follow whichever modes still carry the heat, so more scattering can raise them.", "Branches are counted from the lowest at each wavevector.", "The phonons' mesh has 686 wavevectors, and a listed mode's share of the heat is that of all its equivalent wavevectors together. The modes nearest Γ also stand for the longer waves that the mesh misses, so their shares, and those of the lowest frequencies, depend on the mesh.", "Tunnelling between branches is in the conductivity, and is left out of the shares of the heat and of the medians.", "The grains' walls are taken to scatter every phonon. The values by axis within one grain have the bulk crystal's tunnelling.", "Wavevectors q are in the reciprocal axes of the conventional cell.", "The remaining notes are on the crystal's structure and ground state.", "The gap in r²SCAN is typically 20 to 30% too narrow, by our tests."], "caution": "The crystal's structure or ground state is in some doubt; see the notes after the results.", "values": {"conductivity_W_per_m_K": 6.9, "conductivity_by_axis_W_per_m_K": {"a": 6.5, "b": 6.5, "c": 7.6}, "isotopically_pure_conductivity_W_per_m_K": 6.9, "conductivity_in_100_nm_grains_W_per_m_K": 5.6, "conductivity_by_axis_within_one_100_nm_grain_W_per_m_K": {"a": 5.2, "b": 5.2, "c": 6.2}, "frequency_below_which_heat_is_carried_in_100_nm_grains_cm-1": {"50%": 115, "90%": 316}, "percent_of_heat_by_the_lowest_three_branches_in_100_nm_grains": 59, "lattice_thermal_diffusivity_mm2_per_s": 2.1, "isochoric_heat_capacity_MJ_per_m3_K": 3.19, "heat_carriers": {"median_free_path_nm": 14, "median_speed_km_per_s": 3.7, "median_lifetime_ps": 3.7, "percent_of_heat_capacity_that_carries_half_the_heat": 1.7}, "frequency_below_which_heat_is_carried_cm-1": {"50%": 99, "90%": 273}, "percent_of_heat_by_frequency_cm-1": {"0 to 50": 14, "50 to 100": 36, "100 to 150": 19, "150 to 200": 11, "200 to 250": 7, "250 to 300": 3, "300 to 350": 1, "350 to 400": 1, "400 to 450": 1, "450 to 500": 0, "over 500": 5}, "percent_of_heat_by_branch": {"1": 32, "2": 21, "3": 13, "4": 4, "5": 2, "6": 3, "7 to 36": 25}, "modes_that_carry_the_most_heat": [{"branch": 1, "at": "q = (1/7, 0, 0)", "equivalent_wavevectors": 4, "frequency_cm-1": 19, "speed_km_per_s": 2.7, "lifetime_ps": 110, "percent_of_heat": 4.0}, {"branch": 3, "at": "q = (1/7, 0, 1/7)", "equivalent_wavevectors": 8, "frequency_cm-1": 85, "speed_km_per_s": 8.0, "lifetime_ps": 5.0, "percent_of_heat": 2.9}, {"branch": 1, "at": "q = (1/7, 0, 1/7)", "equivalent_wavevectors": 8, "frequency_cm-1": 37, "speed_km_per_s": 3.7, "lifetime_ps": 22, "percent_of_heat": 2.6}, {"branch": 2, "at": "q = (1/7, 0, 0)", "equivalent_wavevectors": 4, "frequency_cm-1": 29, "speed_km_per_s": 4.0, "lifetime_ps": 32, "percent_of_heat": 2.6}, {"branch": 3, "at": "q = (1/7, 0, 0)", "equivalent_wavevectors": 4, "frequency_cm-1": 58, "speed_km_per_s": 7.9, "lifetime_ps": 7.9, "percent_of_heat": 2.5}, {"branch": 2, "at": "q = (1/7, 0, 1/7)", "equivalent_wavevectors": 8, "frequency_cm-1": 51, "speed_km_per_s": 4.8, "lifetime_ps": 9.8, "percent_of_heat": 2.0}, {"branch": 3, "at": "q = (0, 0, 1/7)", "equivalent_wavevectors": 2, "frequency_cm-1": 69, "speed_km_per_s": 8.9, "lifetime_ps": 8.0, "percent_of_heat": 1.7}, {"branch": 3, "at": "q = (1/7, 1/7, 0)", "equivalent_wavevectors": 4, "frequency_cm-1": 69, "speed_km_per_s": 6.8, "lifetime_ps": 7.8, "percent_of_heat": 1.5}], "heat_capacity_weighted_anharmonic_linewidth_percent_of_frequency": 3.0, "cubic_forces_at_classical_thermal_displacements_percent_of_harmonic": 19, "four_phonon_percent_of_heat_carrying_phonons_scattering": 10, "tunnelling_percent_of_conductivity": 11}, "structure": {"origin_choice": 2, "cell": {"a": 6.712, "c": 6.276}, "sites": [["Zr", "4a", 0, 0.75, 0.125], ["Ge", "4b", 0, 0.25, 0.375], ["O", "16h", 0, 0.0626, 0.1828]], "relaxed_in": "r²SCAN", "starting_structure": "a calculated one from the Open Quantum Materials Database"}, "ground_state": {"method": "r²SCAN", "program": "dft", "energy_above_hull_meV_per_atom": 20, "magnetic_order": "none"}, "notes_on_the_results": {"notes": ["The conductivity would be 11% higher without four-phonon scattering, and 1% higher in the relaxation-time approximation.", "Our own correction for the longest sound waves, which phono3py's mesh samples poorly, gives 10% of the conductivity.", "Tunnelling isn't calculated again for the mean values without four-phonon scattering, with one isotope of each element and in grains, but is held at 0.75 W/(m K).", "By the fitted force constants, the lowest optical mode at Γ is 109 cm⁻¹, moving the atoms mostly perpendicular to c, with 100% of its kinetic energy on O; and the lowest mode of the waves that double the cell, at the zone-boundary point q = (0, 0, 1), is 85 cm⁻¹, moving the atoms mostly perpendicular to c, with 46% of its kinetic energy on Zr, 38% on Ge and 16% on O.", "A separate calculation of its harmonic spectrum, by frozen waves, found no imaginary mode at its own wavevectors.", "The remaining notes are on the crystal's structure and ground state.", "The crystal lies 20 meV per atom above another structure of this formula, a measured one (COD 1542115) in space group I4_1/a."]}, "run_times": {"this_property": ["Drawing of randomly displaced supercells: 2 s on 4 vCPUs (Intel Xeon).", "r²SCAN single point, 42 runs: from 15 s (48 atoms, 4 k-points) to 32 s (48 atoms, 9 k-points) on 4 vCPUs (AMD EPYC), summing to 16 min.", "r²SCAN single point, 38 runs: from 9 s to 16 s (both of those: 60 atoms, 2×2×2 k-mesh) on 16 vCPUs, summing to 7.4 min.", "r²SCAN DFPT permittivity and Born charges with their ground state (12 atoms, 4×4×4 k-mesh, further k-points of its own for the field's response): 17 s on 4 vCPUs (AMD EPYC).", "phono3py and FourPhonon, phonon Boltzmann transport with three-phonon scattering and randomly sampled four-phonon processes, after a fit of force constants to given forces (12 atoms, 686 three-phonon q-points): 2.8 min on 16 vCPUs (Intel Xeon).", "Together these used 3.8 vCPU-hours."]}}